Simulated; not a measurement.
{"formula": "Ba2CaAg2", "space_group": "P4/mbm", "property": "orbital make-up of the electronic states", "method": {"name": "r²SCAN, with Löwdin's projections of the states", "program": "our DFT code", "known_error": "In our tests on 61 crystals, our DFT code and VASP agreed within 0.05 eV on a centre and 1 point on a share nine times in ten, but another choice of orbitals often changes a share by 10 to 60% of itself, and typically moves a centre by 0.1 eV, or by 0.3 for an early metal's d and 0.7 for a metal's p."}, "notes": ["Our DFT code projects the states on free atoms' orbitals, made orthogonal by Löwdin's method, and our own script averages over energy, so counts and shares are approximate.", "A shell's centre is the mean energy of the middle 80% of its filled states, over all its element's atoms, and its marks are the means around their 10% and 90% points. Its count includes its share of the bonds, so a formally empty shell has one too.", "Energies are from the Fermi level, and states are counted down to −12 eV, or −17 for Ba 5p. A shell may have gaps between its marks, so its centre is a mean and needn't be a level. Weight in a distant band can pull a mark far out, and the centre too.", "Densities of states are of both spins, and are converged to about 5%, except beside narrow peaks and in dips. Those at the Fermi level are averaged over about 0.1 eV, so beside a steep edge they take in its tail.", "The rest of the states lies in shells that aren't named, such as most elements' outer s, or in no orbital, as between the atoms. Most metals' empty p shells aren't projected on, so their neighbours' counts and shares take in part of that weight.", "The empty d shells of Ba and Ca are projected on for the shares, and not for the counts.", "The d shells of Ba and Ca are wide enough to take in part of the neighbours' states, so their weight at the Fermi level can be too high.", "These states are calculated without spin–orbit coupling, which would split Ba 5p."], "values": {"filled_shells": {"Ba 5p": {"electrons_per_atom": 6.0, "centre_eV": -14.36, "lower_mark_eV": -14.5, "upper_mark_eV": -14.2}, "Ag 4d": {"electrons_per_atom": 9.9, "centre_eV": -4.98, "lower_mark_eV": -5.3, "upper_mark_eV": -4.7}}, "states_at_the_fermi_level_per_eV_per_atom": 0.65, "mean_states_per_eV_per_atom_in_ranges_from_the_fermi_level": {"−1.5 to 0 eV": 0.51, "−0.3 to 0 eV": 0.68, "0 to 0.3 eV": 0.7, "0 to 1.5 eV": 1.24}, "shares_at_the_fermi_level_percent": {"Ba 5d": 50, "Ca 3d": 16, "Ag 4d": 1, "the rest": 33}, "states_at_the_fermi_level_per_eV_per_atom_of_its_element": {"Ba 5d": 0.81, "Ca 3d": 0.5, "Ag 4d": 0.021}}, "structure": {"cell": {"a": 8.778, "c": 4.772}, "sites": [["Ba", "4g", 0.1709, 0.6709, 0], ["Ca", "2b", 0, 0, 0.5], ["Ag", "4h", 0.379, 0.879, 0.5]], "relaxed_in": "r²SCAN", "starting_structure": "a calculated one from the Alexandria database"}, "ground_state": {"method": "r²SCAN", "program": "our DFT code", "energy_above_hull_meV_per_atom": 14, "magnetic_order": "none"}, "notes_on_the_results": {"notes": ["Within 1.5 eV of the Fermi level the density of states, per eV and atom and averaged over about 0.1 eV, is highest (1.92) at +0.65 eV. It stays above half of that from +0.33 to +1.13 eV. Within 1.5 eV of the Fermi level it is lowest (0.25) at −0.80 eV."]}, "run_times": {"this_property": ["Our DFT code, r²SCAN single point with density of states, 2 runs (10 atoms, 128 k-points, 896-point k-mesh for the density of states): 25 to 29 s each on 16 vCPUs (AMD EPYC).", "Of these, the runs added for the analysis of the shells (methods run: r²SCAN) used 6.7 vCPU-minutes.", "Of these, the runs added for the analysis of the Fermi level (methods run: r²SCAN) used 7.7 vCPU-minutes.", "A calculation may also rest on runs that weren't added for it."]}}